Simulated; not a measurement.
{"series": "Capture at the levels of P_Si–v_C in 4H-SiC", "what_changes": "the charge", "about": "These values are gathered from the members' own records, and the series may have further members that aren't given here. A pair of members is compared in the methods that have both. The methods disagree on it if two put it in opposite orders, each by more than any stated margin, and it's otherwise too close to tell if one is within that margin. Signs are counted likewise. A percentage is null where the mean size is within the margin. Agreement between methods doesn't show that they're right.", "quantities": [{"quantity": "the level above the valence band, in eV", "methods_and_checks": ["DFT, in supercells of 120 to 224 sites, with the screened hybrid HSE06, r²SCAN with 1/ε∞ of exact exchange (DD-r²SCAN), the middle-range hybrid HISS and plain r²SCAN. Each has its own band edges and its own curves, along the line between the two charges' minima. A small v is a vacancy. HSE06's levels passed their lab check, missing 55 measured ones, mostly in Si, Ge and GaN, by 0.13 eV on average (10% of the gap), while HISS's and r²SCAN's failed it. HSE06's differences within a host missed by 0.14 eV, nearly their own mean size, its only three in oxides were about 0.4 eV too shallow, and no gate oxide or silicon nitride was checked."], "members": [{"member": "(+3/+2)", "note": "It lies on the hexagonal site of Si and the quasi-cubic site of C. Its own record has further notes.", "HSE06": 0.65, "DD-r²SCAN": 0.73, "HISS": 0.97, "r²SCAN": 0.22}, {"member": "(+2/+1)", "note": "It lies on the quasi-cubic site of C and the quasi-cubic site of Si. Its own record has further notes.", "HSE06": 0.95, "DD-r²SCAN": 1.16, "HISS": 1.28, "r²SCAN": 0.65}, {"member": "(+1/0)", "note": "It lies on the quasi-cubic site of C and the quasi-cubic site of Si. Its own record has further notes.", "HSE06": 2.07, "DD-r²SCAN": 2.15, "HISS": 2.39, "r²SCAN": 1.64}, {"member": "(0/-1)", "note": "It lies on the hexagonal site of Si and the quasi-cubic site of C.", "HSE06": 2.39, "DD-r²SCAN": 2.59, "HISS": 2.8, "r²SCAN": 2.02}], "agreement": {"margin": 0.03, "all methods": {"on_each_member's_sign": {"agree": 4, "disagree": 0}, "on_each_pair's_order": {"agree": 6, "disagree": 0}}, "DD-r²SCAN against HSE06": {"on_each_member's_sign": {"agree": 4, "disagree": 0}, "on_each_pair's_order": {"agree": 6, "disagree": 0}, "mean_difference": 0.142, "mean_absolute_difference_as_percent_of_the_mean_size": 9.4, "mean_absolute_difference_in_changes_between_members_as_percent_of_their_mean_size": 8.0}, "HISS against HSE06": {"on_each_member's_sign": {"agree": 4, "disagree": 0}, "on_each_pair's_order": {"agree": 6, "disagree": 0}, "mean_difference": 0.345, "mean_absolute_difference_as_percent_of_the_mean_size": 22.8, "mean_absolute_difference_in_changes_between_members_as_percent_of_their_mean_size": 4.4}, "r²SCAN against HSE06": {"on_each_member's_sign": {"agree": 4, "disagree": 0}, "on_each_pair's_order": {"agree": 6, "disagree": 0}, "mean_difference": -0.383, "mean_absolute_difference_as_percent_of_the_mean_size": 25.2, "mean_absolute_difference_in_changes_between_members_as_percent_of_their_mean_size": 7.1}}}, {"quantity": "the mean of the two charges' relaxation energies, in eV", "methods_and_checks": ["DFT, in supercells of 120 to 224 sites, with the screened hybrid HSE06, r²SCAN with 1/ε∞ of exact exchange (DD-r²SCAN), the middle-range hybrid HISS and plain r²SCAN. Each has its own band edges and its own curves, along the line between the two charges' minima. A small v is a vacancy. These missed their lab check: 20 in HSE06, mostly in GaN, were too large by 0.17 eV on average (53% of their mean), as an offset and not a factor, though changes within a host were good to 28%."], "members": [{"member": "(+3/+2)", "note": "It lies on the hexagonal site of Si and the quasi-cubic site of C. Its own record has further notes.", "HSE06": 0.52, "DD-r²SCAN": 0.52, "HISS": 0.61, "r²SCAN": 0.44}, {"member": "(+2/+1)", "note": "It lies on the quasi-cubic site of C and the quasi-cubic site of Si. Its own record has further notes.", "HSE06": 0.45, "DD-r²SCAN": 0.46, "HISS": 0.49, "r²SCAN": 0.43}, {"member": "(+1/0)", "note": "It lies on the quasi-cubic site of C and the quasi-cubic site of Si. Its own record has further notes.", "HSE06": 0.52, "DD-r²SCAN": 0.54, "HISS": 0.58, "r²SCAN": 0.49}, {"member": "(0/-1)", "note": "It lies on the hexagonal site of Si and the quasi-cubic site of C.", "HSE06": 0.54, "DD-r²SCAN": 0.58, "HISS": 0.63, "r²SCAN": 0.52}], "agreement": {"margin": 0.03, "all methods": {"on_each_member's_sign": {"agree": 4, "disagree": 0}, "on_each_pair's_order": {"disagree": 0, "too_close_to_tell": 4}}, "DD-r²SCAN against HSE06": {"on_each_member's_sign": {"agree": 4, "disagree": 0}, "on_each_pair's_order": {"agree": 3, "disagree": 0, "too_close_to_tell": 3}, "mean_difference": 0.0175, "mean_absolute_difference_as_percent_of_the_mean_size": 3.4, "mean_absolute_difference_in_changes_between_members_as_percent_of_their_mean_size": 48.1}, "HISS against HSE06": {"on_each_member's_sign": {"agree": 4, "disagree": 0}, "on_each_pair's_order": {"agree": 3, "disagree": 0, "too_close_to_tell": 3}, "mean_difference": 0.07, "mean_absolute_difference_as_percent_of_the_mean_size": 13.8, "mean_absolute_difference_in_changes_between_members_as_percent_of_their_mean_size": 66.7}, "r²SCAN against HSE06": {"on_each_member's_sign": {"agree": 4, "disagree": 0}, "on_each_pair's_order": {"disagree": 0, "too_close_to_tell": 4}, "mean_difference": -0.0375, "mean_absolute_difference_as_percent_of_the_mean_size": 7.4, "mean_absolute_difference_in_changes_between_members_as_percent_of_their_mean_size": 70.4}}}, {"quantity": "the classical barrier to capturing an electron, in eV, where the level is in the gap and the curves give one under 2.5", "methods_and_checks": ["DFT, in supercells of 120 to 224 sites, with the screened hybrid HSE06, r²SCAN with 1/ε∞ of exact exchange (DD-r²SCAN), the middle-range hybrid HISS and plain r²SCAN. Each has its own band edges and its own curves, along the line between the two charges' minima. A small v is a vacancy. These missed their lab check: half of 16 in HSE06 were 0.12 to 2.3 eV where the measured activation energy is under 0.09, so a high one doesn't show that the real capture is slow."], "members": [{"member": "(+3/+2)", "note": "It lies on the hexagonal site of Si and the quasi-cubic site of C. Its own record has further notes. HSE06's is over 2.5."}, {"member": "(+2/+1)", "note": "It lies on the quasi-cubic site of C and the quasi-cubic site of Si. Its own record has further notes."}, {"member": "(+1/0)", "note": "It lies on the quasi-cubic site of C and the quasi-cubic site of Si. Its own record has further notes. HSE06's, DD-r²SCAN's, HISS's and r²SCAN's rest on an extended curve."}, {"member": "(0/-1)", "note": "It lies on the hexagonal site of Si and the quasi-cubic site of C.", "HSE06": 0.03, "HISS": 0.07, "r²SCAN": 0.0}]}, {"quantity": "the classical barrier to capturing a hole, in eV, where the level is in the gap and the curves give one under 2.5", "methods_and_checks": ["DFT, in supercells of 120 to 224 sites, with the screened hybrid HSE06, r²SCAN with 1/ε∞ of exact exchange (DD-r²SCAN), the middle-range hybrid HISS and plain r²SCAN. Each has its own band edges and its own curves, along the line between the two charges' minima. A small v is a vacancy. These missed their lab check: half of 16 in HSE06 were 0.12 to 2.3 eV where the measured activation energy is under 0.09, so a high one doesn't show that the real capture is slow."], "members": [{"member": "(+3/+2)", "note": "It lies on the hexagonal site of Si and the quasi-cubic site of C. Its own record has further notes.", "HSE06": 0.01, "DD-r²SCAN": 0.03, "HISS": 0.06, "r²SCAN": 0.03}, {"member": "(+2/+1)", "note": "It lies on the quasi-cubic site of C and the quasi-cubic site of Si. Its own record has further notes.", "r²SCAN": 0.03}, {"member": "(+1/0)", "note": "It lies on the quasi-cubic site of C and the quasi-cubic site of Si. Its own record has further notes. HSE06's is over 2.5."}, {"member": "(0/-1)", "note": "It lies on the hexagonal site of Si and the quasi-cubic site of C. HSE06's is not found, as too few points count."}]}]}